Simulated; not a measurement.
{"material": "amorphous Al₀.₉Si₀.₁O₁.₃₃N₀.₁₅ on GaN", "family": "amorphous insulators on GaN and silicon carbide", "design": {"channel": "GaN", "host": "Al", "guest": "Si", "share": 0.1, "nitrogen": 0.1}, "what": "one periodic stack of amorphous Al₀.₉Si₀.₁O₁.₃₃N₀.₁₅ and GaN(0001), with two interfaces", "formula": "Al46Ga120H18N128O76Si5", "method": "Quenched from the melt with the learned potential PET-MAD, and partly relaxed in r²SCAN with the channel's inner planes held. The barriers use this stack's line-up, HSE06 edges for the channel, and dielectric-dependent PBE0 edges for the vibrating glass. The channel is two mirrored halves, whose backs are capped with hydrogen and face each other across a gap.", "check_against_measurements": {"summary": "Barriers for holes were compared with 18 photoemission values from three groups, mostly of simple oxides on GaN. A change of insulator within one group's values was 0.63 eV off, against 1.03 eV for predicting no change, but among the metal oxides alone it was hardly better than predicting no change. Barriers for electrons failed the same check (1.6 eV off, no better than no change), and oxynitrides, the interface's own dipole and the other properties are unchecked.", "properties": {"barrier for holes": {"bar": "missed, with an error in a change of 0.63 eV, where 0.5 was allowed and predicting no change gives 1.03", "least_change_taken_as_resolved": "0.65 eV"}}, "failed": {"barrier for electrons": "an error in a change of 1.63 eV, against a bar of 0.50 and 1.60 for predicting no change"}}, "known_limit": "Against 12 measured cases on GaN and SiC, ten of this method's conduction edges were within about 0.8 eV, as often high as low. MgO's was about 3 eV too low, and that of an oxide of Al and Ti 1.5 eV too high. So a change in the barrier for electrons between insulators was no better than predicting none.", "caveats": ["By our own rule, a cell is partly crystallised if its cations' strongest Bragg peak is over half a perfect crystal's. Glassy ones have 0.15 to 0.4 of it, and some lie between.", "The hybrid's gaps of these glasses can miss those of real films by about 2 eV either way. Silica's is 9.9 eV against a measured 8.9 (Afanas'ev and Stesmans, 2000), and MgO's barriers on GaN are 2.3 eV for holes and 0.1 for electrons, against a measured 1.2 and 2.8 (Supardan and colleagues, 2019)."], "against_photoemission": "This very pair wasn't compared. In the check's Al₂O₃ on GaN, the insulator's conduction edge over the channel's valence edge is 0.13 eV above the median of 3 series of measurements (whose values span 0.8 eV), and the barrier for holes is within 0.1 eV of the median of 2 series of measurements (whose values span 0.8 eV). Nitrogen moves the valence edge, and this design may miss by another amount.", "quench_ps": 13.8, "partly_crystallised": false, "strongest_bragg_peak_of_the_cations": 0.242, "barriers_ev": {"electrons": 2.343, "holes": 1.086}, "r2scan_gap_at_one_k_point_ev": 0.861, "largest_force_left_ev_angstrom": 0.063, "structure_from_learned_potential": {"lattice_angstrom": [[9.567, 5.524, 0.0], [-9.567, 5.524, 0.0], [0.0, 0.0, 45.101]], "sites_fractional": [["Ga", 0.9987, 0.4994, 0.6228], ["Ga", 0.1625, 0.8307, 0.6208], ["Ga", 0.9975, 0.9962, 0.6217], ["Ga", 0.1665, 0.3284, 0.6237], ["Ga", 0.3372, 0.6663, 0.6174], ["Ga", 0.3334, 0.1657, 0.62], ["Ga", 0.5067, 0.4967, 0.6216], ["Ga", 0.6545, 0.8262, 0.6222], ["Ga", 0.4959, 0.9982, 0.6213], ["Ga", 0.6691, 0.3335, 0.6217], ["Ga", 0.8361, 0.6707, 0.6227], ["Ga", 0.8376, 0.1656, 0.6237], ["N", 0.1682, 0.6642, 0.6084], ["N", 0.3311, 0.9972, 0.6069], ["N", 0.1654, 0.1642, 0.6075], ["N", 0.3357, 0.4971, 0.6095], ["N", 0.4975, 0.8351, 0.606], ["N", 0.5015, 0.3308, 0.6068], ["N", 0.6673, 0.6679, 0.6082], ["N", 0.8255, 0.9926, 0.6087], ["N", 0.6673, 0.1635, 0.6092], ["N", 0.8335, 0.502, 0.6078], ["N", 0.0005, 0.8339, 0.6063], ["N", 0.0043, 0.3359, 0.6084], ["Ga", 0.1657, 0.6661, 0.5642], ["Ga", 0.333, 0.9995, 0.564], ["Ga", 0.1661, 0.166, 0.5644], ["Ga", 0.3332, 0.498, 0.5645], ["Ga", 0.5009, 0.8347, 0.5631], ["Ga", 0.5006, 0.3329, 0.564], ["Ga", 0.6676, 0.6674, 0.5647], ["Ga", 0.8322, 0.9991, 0.5651], ["Ga", 0.6673, 0.1664, 0.5651], ["Ga", 0.8333, 0.5006, 0.5647], ["Ga", 0.9998, 0.8336, 0.564], ["Ga", 0.0007, 0.3338, 0.5651], ["N", 0.0, 0.5, 0.5503], ["N", 0.1667, 0.8333, 0.5503], ["N", 0.0, 0.0, 0.5503], ["N", 0.1667, 0.3333, 0.5503], ["N", 0.3333, 0.6667, 0.5503], ["N", 0.3333, 0.1667, 0.5503], ["N", 0.5, 0.5, 0.5503], ["N", 0.6667, 0.8333, 0.5503], ["N", 0.5, 0.0, 0.5503], ["N", 0.6667, 0.3333, 0.5503], ["N", 0.8333, 0.6667, 0.5503], ["N", 0.8333, 0.1667, 0.5503], ["Ga", 0.0, 0.5, 0.5069], ["Ga", 0.1667, 0.8333, 0.5069], ["Ga", 0.0, 0.0, 0.5069], ["Ga", 0.1667, 0.3333, 0.5069], ["Ga", 0.3333, 0.6667, 0.5069], ["Ga", 0.3333, 0.1667, 0.5069], ["Ga", 0.5, 0.5, 0.5069], ["Ga", 0.6667, 0.8333, 0.5069], ["Ga", 0.5, 0.0, 0.5069], ["Ga", 0.6667, 0.3333, 0.5069], ["Ga", 0.8333, 0.6667, 0.5069], ["Ga", 0.8333, 0.1667, 0.5069], ["N", 0.1667, 0.6667, 0.4927], ["N", 0.3333, 1.0, 0.4927], ["N", 0.1667, 0.1667, 0.4927], ["N", 0.3333, 0.5, 0.4927], ["N", 0.5, 0.8333, 0.4927], ["N", 0.5, 0.3333, 0.4927], ["N", 0.6667, 0.6667, 0.4927], ["N", 0.8333, 1.0, 0.4927], ["N", 0.6667, 0.1667, 0.4927], ["N", 0.8333, 0.5, 0.4927], ["N", 0.0, 0.8333, 0.4927], ["N", 1.0, 0.3333, 0.4927], ["Ga", 0.1667, 0.6667, 0.4494], ["Ga", 0.3333, 1.0, 0.4494], ["Ga", 0.1667, 0.1667, 0.4494], ["Ga", 0.3333, 0.5, 0.4494], ["Ga", 0.5, 0.8333, 0.4494], ["Ga", 0.5, 0.3333, 0.4494], ["Ga", 0.6667, 0.6667, 0.4494], ["Ga", 0.8333, 1.0, 0.4494], ["Ga", 0.6667, 0.1667, 0.4494], ["Ga", 0.8333, 0.5, 0.4494], ["Ga", 0.0, 0.8333, 0.4494], ["Ga", 1.0, 0.3333, 0.4494], ["N", 0.0, 0.5, 0.4352], ["N", 0.1667, 0.8333, 0.4352], ["N", 0.0, 0.0, 0.4352], ["N", 0.1667, 0.3333, 0.4352], ["N", 0.3333, 0.6667, 0.4352], ["N", 0.3333, 0.1667, 0.4352], ["N", 0.5, 0.5, 0.4352], ["N", 0.6667, 0.8333, 0.4352], ["N", 0.5, 0.0, 0.4352], ["N", 0.6667, 0.3333, 0.4352], ["N", 0.8333, 0.6667, 0.4352], ["N", 0.8333, 0.1667, 0.4352], ["Ga", 0.0, 0.5, 0.3918], ["Ga", 0.1667, 0.8333, 0.3918], ["Ga", 0.0, 0.0, 0.3918], ["Ga", 0.1667, 0.3333, 0.3918], ["Ga", 0.3333, 0.6667, 0.3918], ["Ga", 0.3333, 0.1667, 0.3918], ["Ga", 0.5, 0.5, 0.3918], ["Ga", 0.6667, 0.8333, 0.3918], ["Ga", 0.5, 0.0, 0.3918], ["Ga", 0.6667, 0.3333, 0.3918], ["Ga", 0.8333, 0.6667, 0.3918], ["Ga", 0.8333, 0.1667, 0.3918], ["N", 0.1667, 0.6667, 0.3776], ["N", 0.3333, 1.0, 0.3776], ["N", 0.1667, 0.1667, 0.3776], ["N", 0.3333, 0.5, 0.3776], ["N", 0.5, 0.8333, 0.3776], ["N", 0.5, 0.3333, 0.3776], ["N", 0.6667, 0.6667, 0.3776], ["N", 0.8333, 1.0, 0.3776], ["N", 0.6667, 0.1667, 0.3776], ["N", 0.8333, 0.5, 0.3776], ["N", 0.0, 0.8333, 0.3776], ["N", 1.0, 0.3333, 0.3776], ["H", 0.3333, 1.0, 0.355], ["H", 0.1667, 0.1667, 0.355], ["H", 0.3333, 0.5, 0.355], ["H", 0.5, 0.8333, 0.355], ["H", 0.6667, 0.6667, 0.355], ["H", 0.6667, 0.1667, 0.355], ["H", 0.8333, 0.5, 0.355], ["H", 0.0, 0.8333, 0.355], ["H", 1.0, 0.3333, 0.355], ["Ga", 0.9924, 0.4993, 0.9994], ["Ga", 0.1726, 0.8345, 0.9982], ["Ga", 0.0037, 0.0067, 0.0021], ["Ga", 0.1741, 0.3379, 0.0009], ["Ga", 0.3371, 0.6748, 0.9997], ["Ga", 0.336, 0.1673, 0.001], ["Ga", 0.4999, 0.5035, 0.0003], ["Ga", 0.6655, 0.8337, 0.0022], ["Ga", 0.502, 0.0022, 0.0007], ["Ga", 0.6628, 0.338, 0.0014], ["Ga", 0.8367, 0.6773, 0.0001], ["Ga", 0.8359, 0.1719, 0.9972], ["N", 0.1642, 0.6636, 0.0134], ["N", 0.3344, 0.0, 0.0146], ["N", 0.1718, 0.171, 0.0157], ["N", 0.3368, 0.5089, 0.0144], ["N", 0.5021, 0.8379, 0.0153], ["N", 0.4978, 0.3365, 0.0149], ["N", 0.6679, 0.6686, 0.0153], ["N", 0.8327, 0.0044, 0.0136], ["N", 0.6703, 0.1721, 0.0131], ["N", 0.8302, 0.5059, 0.0142], ["N", 0.0079, 0.8394, 0.0136], ["N", 0.0021, 0.336, 0.0127], ["Ga", 0.1664, 0.6662, 0.057], ["Ga", 0.3329, 0.9995, 0.0575], ["Ga", 0.168, 0.1675, 0.0582], ["Ga", 0.3341, 0.5016, 0.0575], ["Ga", 0.4999, 0.8336, 0.0581], ["Ga", 0.4995, 0.3338, 0.0579], ["Ga", 0.667, 0.6664, 0.058], ["Ga", 0.8332, 0.0011, 0.0574], ["Ga", 0.6676, 0.167, 0.0571], ["Ga", 0.8331, 0.5011, 0.0576], ["Ga", 0.0018, 0.834, 0.0573], ["Ga", 0.0002, 0.3336, 0.0568], ["N", 0.0, 0.5, 0.0718], ["N", 0.1667, 0.8333, 0.0718], ["N", 0.0, 0.0, 0.0718], ["N", 0.1667, 0.3333, 0.0718], ["N", 0.3333, 0.6667, 0.0718], ["N", 0.3333, 0.1667, 0.0718], ["N", 0.5, 0.5, 0.0718], ["N", 0.6667, 0.8333, 0.0718], ["N", 0.5, 0.0, 0.0718], ["N", 0.6667, 0.3333, 0.0718], ["N", 0.8333, 0.6667, 0.0718], ["N", 0.8333, 0.1667, 0.0718], ["Ga", 0.0, 0.5, 0.1152], ["Ga", 0.1667, 0.8333, 0.1152], ["Ga", 0.0, 0.0, 0.1152], ["Ga", 0.1667, 0.3333, 0.1152], ["Ga", 0.3333, 0.6667, 0.1152], ["Ga", 0.3333, 0.1667, 0.1152], ["Ga", 0.5, 0.5, 0.1152], ["Ga", 0.6667, 0.8333, 0.1152], ["Ga", 0.5, 0.0, 0.1152], ["Ga", 0.6667, 0.3333, 0.1152], ["Ga", 0.8333, 0.6667, 0.1152], ["Ga", 0.8333, 0.1667, 0.1152], ["N", 0.1667, 0.6667, 0.1294], ["N", 0.3333, 1.0, 0.1294], ["N", 0.1667, 0.1667, 0.1294], ["N", 0.3333, 0.5, 0.1294], ["N", 0.5, 0.8333, 0.1294], ["N", 0.5, 0.3333, 0.1294], ["N", 0.6667, 0.6667, 0.1294], ["N", 0.8333, 1.0, 0.1294], ["N", 0.6667, 0.1667, 0.1294], ["N", 0.8333, 0.5, 0.1294], ["N", 0.0, 0.8333, 0.1294], ["N", 1.0, 0.3333, 0.1294], ["Ga", 0.1667, 0.6667, 0.1728], ["Ga", 0.3333, 1.0, 0.1728], ["Ga", 0.1667, 0.1667, 0.1728], ["Ga", 0.3333, 0.5, 0.1728], ["Ga", 0.5, 0.8333, 0.1728], ["Ga", 0.5, 0.3333, 0.1728], ["Ga", 0.6667, 0.6667, 0.1728], ["Ga", 0.8333, 1.0, 0.1728], ["Ga", 0.6667, 0.1667, 0.1728], ["Ga", 0.8333, 0.5, 0.1728], ["Ga", 0.0, 0.8333, 0.1728], ["Ga", 1.0, 0.3333, 0.1728], ["N", 0.0, 0.5, 0.187], ["N", 0.1667, 0.8333, 0.187], ["N", 0.0, 0.0, 0.187], ["N", 0.1667, 0.3333, 0.187], ["N", 0.3333, 0.6667, 0.187], ["N", 0.3333, 0.1667, 0.187], ["N", 0.5, 0.5, 0.187], ["N", 0.6667, 0.8333, 0.187], ["N", 0.5, 0.0, 0.187], ["N", 0.6667, 0.3333, 0.187], ["N", 0.8333, 0.6667, 0.187], ["N", 0.8333, 0.1667, 0.187], ["Ga", 0.0, 0.5, 0.2303], ["Ga", 0.1667, 0.8333, 0.2303], ["Ga", 0.0, 0.0, 0.2303], ["Ga", 0.1667, 0.3333, 0.2303], ["Ga", 0.3333, 0.6667, 0.2303], ["Ga", 0.3333, 0.1667, 0.2303], ["Ga", 0.5, 0.5, 0.2303], ["Ga", 0.6667, 0.8333, 0.2303], ["Ga", 0.5, 0.0, 0.2303], ["Ga", 0.6667, 0.3333, 0.2303], ["Ga", 0.8333, 0.6667, 0.2303], ["Ga", 0.8333, 0.1667, 0.2303], ["N", 0.1667, 0.6667, 0.2445], ["N", 0.3333, 1.0, 0.2445], ["N", 0.1667, 0.1667, 0.2445], ["N", 0.3333, 0.5, 0.2445], ["N", 0.5, 0.8333, 0.2445], ["N", 0.5, 0.3333, 0.2445], ["N", 0.6667, 0.6667, 0.2445], ["N", 0.8333, 1.0, 0.2445], ["N", 0.6667, 0.1667, 0.2445], ["N", 0.8333, 0.5, 0.2445], ["N", 0.0, 0.8333, 0.2445], ["N", 1.0, 0.3333, 0.2445], ["H", 0.3333, 1.0, 0.2672], ["H", 0.1667, 0.1667, 0.2672], ["H", 0.3333, 0.5, 0.2672], ["H", 0.5, 0.8333, 0.2672], ["H", 0.6667, 0.6667, 0.2672], ["H", 0.6667, 0.1667, 0.2672], ["H", 0.8333, 0.5, 0.2672], ["H", 0.0, 0.8333, 0.2672], ["H", 1.0, 0.3333, 0.2672], ["O", 0.5195, 0.8401, 0.9163], ["O", 0.1639, 0.8348, 0.6615], ["O", 0.6404, 0.3329, 0.9598], ["O", 0.6586, 0.8126, 0.9609], ["Al", 0.7154, 0.8605, 0.7935], ["Al", 0.4922, 0.6629, 0.9374], ["Al", 0.5518, 0.8601, 0.8779], ["Al", 0.9957, 0.6749, 0.6856], ["O", 0.3646, 0.9252, 0.7672], ["N", 0.8462, 0.5394, 0.7087], ["O", 0.1309, 0.8928, 0.763], ["Al", 0.5068, 0.8983, 0.7592], ["Al", 0.5009, 0.8574, 0.6858], ["N", 0.3867, 0.341, 0.7069], ["O", 0.2845, 0.2098, 0.8657], ["Si", 0.9838, 0.4428, 0.8526], ["Al", 0.9648, 0.8168, 0.779], ["Al", 0.729, 0.9003, 0.7216], ["O", 0.0199, 0.0583, 0.9627], ["O", 0.9452, 0.4988, 0.9591], ["O", 0.3802, 0.9956, 0.9159], ["O", 0.8794, 0.4289, 0.7595], ["O", 0.3491, 0.5594, 0.8081], ["O", 0.0502, 0.8279, 0.8127], ["O", 0.3797, 0.7144, 0.9589], ["Al", 0.8934, 0.8515, 0.6874], ["O", 0.5939, 0.0774, 0.7482], ["O", 0.1119, 0.5028, 0.9212], ["O", 0.6378, 0.4305, 0.7509], ["O", 0.5354, 0.868, 0.8051], ["Al", 0.2386, 0.4274, 0.7791], ["O", 0.2467, 0.7666, 0.8163], ["O", 0.5393, 0.7563, 0.6594], ["O", 0.4655, 0.3471, 0.8095], ["N", 0.1567, 0.2394, 0.7909], ["O", 0.3376, 0.1572, 0.9597], ["Si", 0.8054, 0.5186, 0.7445], ["N", 0.8608, 0.7357, 0.8666], ["O", 0.8731, 0.7128, 0.6618], ["Al", 0.9878, 0.1469, 0.6834], ["O", 0.3838, 0.1942, 0.7601], ["O", 0.168, 0.4923, 0.7507], ["Al", 0.2315, 0.8883, 0.7948], ["O", 0.8016, 0.032, 0.8118], ["N", 0.3351, 0.5509, 0.6946], ["O", 0.1774, 0.2892, 0.6637], ["O", 0.8447, 0.2861, 0.7107], ["Al", 0.7929, 0.3508, 0.9378], ["O", 0.3062, 0.9834, 0.7132], ["N", 0.093, 0.2241, 0.9148], ["O", 0.1591, 0.0319, 0.9133], ["O", 0.9175, 0.2264, 0.7686], ["Al", 0.1253, 0.134, 0.8853], ["O", 0.5502, 0.5008, 0.8597], ["O", 0.3164, 0.0704, 0.8138], ["O", 0.221, 0.3379, 0.9618], ["Al", 0.4914, 0.521, 0.8024], ["O", 0.6581, 0.9898, 0.7006], ["O", 0.2615, 0.7515, 0.9113], ["O", 0.8573, 0.6568, 0.7649], ["O", 0.1453, 0.6888, 0.714], ["O", 0.6716, 0.3337, 0.6629], ["Al", 0.321, 0.0744, 0.854], ["O", 0.9013, 0.0015, 0.7109], ["Si", 0.2565, 0.3725, 0.6954], ["O", 0.8452, 0.9284, 0.9189], ["Al", 0.4635, 0.3665, 0.7432], ["Al", 0.9325, 0.1118, 0.9363], ["Al", 0.2994, 0.2044, 0.7928], ["O", 0.4823, 0.3213, 0.9142], ["Al", 0.9667, 0.1171, 0.7892], ["O", 0.9681, 0.4083, 0.8178], ["O", 0.6502, 0.8613, 0.7571], ["O", 0.1915, 0.9051, 0.8667], ["Al", 0.8306, 0.4045, 0.6846], ["Al", 0.844, 0.3168, 0.7904], ["O", 0.5155, 0.5223, 0.9597], ["Al", 0.1878, 0.1577, 0.9433], ["Al", 0.2588, 0.607, 0.8895], ["O", 0.6553, 0.659, 0.9189], ["O", 0.0931, 0.2912, 0.7122], ["O", 0.5359, 0.4859, 0.6617], ["Al", 0.1931, 0.8905, 0.9074], ["O", 0.6788, 0.8188, 0.8667], ["O", 0.4263, 0.793, 0.7233], ["O", 0.6576, 0.2053, 0.9157], ["Al", 0.2622, 0.626, 0.7208], ["Al", 0.4338, 0.0858, 0.7411], ["O", 0.4475, 0.9496, 0.6624], ["N", 0.6723, 0.2063, 0.8071], ["Al", 0.5429, 0.2439, 0.8191], ["Al", 0.673, 0.1485, 0.7142], ["Al", 0.4876, 0.163, 0.9358], ["O", 0.3709, 0.1557, 0.6601], ["O", 0.0265, 0.7261, 0.9136], ["Al", 0.6792, 0.6677, 0.8517], ["O", 0.4917, 0.0003, 0.96], ["Al", 0.6673, 0.2007, 0.8764], ["Al", 0.0938, 0.6401, 0.937], ["O", 0.0124, 0.8248, 0.7077], ["O", 0.3539, 0.5411, 0.9121], ["Al", 0.4654, 0.3341, 0.8752], ["O", 0.6932, 0.7473, 0.7015], ["O", 0.1984, 0.8029, 0.9587], ["N", 0.5147, 0.2075, 0.8592], ["O", 0.9864, 0.0372, 0.8628], ["Al", 0.5268, 0.6146, 0.6842], ["O", 0.1395, 0.4873, 0.8636], ["O", 0.8501, 0.7319, 0.9603], ["O", 0.8973, 0.9293, 0.7804], ["Al", 0.0339, 0.7696, 0.8481], ["Al", 0.9875, 0.3485, 0.7382], ["Al", 0.6554, 0.0458, 0.8216], ["O", 0.3968, 0.7263, 0.8621], ["Al", 0.3688, 0.7194, 0.8229], ["Al", 0.5035, 0.3058, 0.6817], ["O", 0.6225, 0.0287, 0.8613], ["Al", 0.8833, 0.6155, 0.8913], ["O", 0.6485, 0.6849, 0.8118], ["O", 0.9856, 0.001, 0.6621], ["Si", 0.7665, 0.7864, 0.9408], ["Al", 0.3136, 0.9861, 0.6747], ["Al", 0.8556, 0.8934, 0.8788], ["O", 0.9823, 0.5203, 0.663], ["Si", 0.3961, 0.8625, 0.9361], ["Al", 0.1911, 0.4033, 0.928], ["O", 0.4125, 0.4653, 0.7661], ["O", 0.8784, 0.1863, 0.6623], ["O", 0.8461, 0.3249, 0.8706], ["O", 0.9769, 0.5903, 0.8602], ["O", 0.5458, 0.2021, 0.7088], ["O", 0.8505, 0.1963, 0.9549], ["Al", 0.1529, 0.8438, 0.7279], ["O", 0.7693, 0.4848, 0.9156], ["Al", 0.611, 0.4729, 0.9335]]}, "structure_after_r2scan": {"lattice_angstrom": [[9.567, 5.524, 0.0], [-9.567, 5.524, 0.0], [0.0, 0.0, 45.101]], "sites_fractional": [["Ga", 0.9979, 0.4975, 0.6232], ["Ga", 0.1623, 0.829, 0.6211], ["Ga", 0.9968, 0.9939, 0.622], ["Ga", 0.166, 0.3264, 0.6241], ["Ga", 0.3376, 0.665, 0.6185], ["Ga", 0.3328, 0.1634, 0.6204], ["Ga", 0.5059, 0.4946, 0.622], ["Ga", 0.6535, 0.8238, 0.6224], ["Ga", 0.4955, 0.9961, 0.6216], ["Ga", 0.6683, 0.3317, 0.622], ["Ga", 0.8359, 0.6686, 0.623], ["Ga", 0.8375, 0.1634, 0.6237], ["N", 0.168, 0.6624, 0.6086], ["N", 0.3311, 0.9955, 0.6069], ["N", 0.1648, 0.1624, 0.6077], ["N", 0.3352, 0.4956, 0.6096], ["N", 0.4971, 0.8334, 0.6061], ["N", 0.5008, 0.3287, 0.607], ["N", 0.6668, 0.6659, 0.6083], ["N", 0.825, 0.9904, 0.6086], ["N", 0.667, 0.162, 0.6093], ["N", 0.8329, 0.5001, 0.6079], ["N", 0.0002, 0.832, 0.6064], ["N", 0.0042, 0.3343, 0.6086], ["Ga", 0.1658, 0.6659, 0.5646], ["Ga", 0.333, 0.9994, 0.5642], ["Ga", 0.1661, 0.1659, 0.5647], ["Ga", 0.3331, 0.498, 0.5649], ["Ga", 0.5008, 0.8346, 0.5634], ["Ga", 0.5006, 0.3328, 0.5642], ["Ga", 0.6677, 0.6673, 0.5649], ["Ga", 0.832, 0.9988, 0.5652], ["Ga", 0.6672, 0.1662, 0.5654], ["Ga", 0.8333, 0.5006, 0.5649], ["Ga", 0.9997, 0.8335, 0.5642], ["Ga", 0.0008, 0.3338, 0.5653], ["N", 0.0, 0.5, 0.5503], ["N", 0.1667, 0.8333, 0.5503], ["N", 0.0, 0.0, 0.5503], ["N", 0.1667, 0.3333, 0.5503], ["N", 0.3333, 0.6667, 0.5503], ["N", 0.3333, 0.1667, 0.5503], ["N", 0.5, 0.5, 0.5503], ["N", 0.6667, 0.8333, 0.5503], ["N", 0.5, 0.0, 0.5503], ["N", 0.6667, 0.3333, 0.5503], ["N", 0.8333, 0.6667, 0.5503], ["N", 0.8333, 0.1667, 0.5503], ["Ga", 0.0, 0.5, 0.5069], ["Ga", 0.1667, 0.8333, 0.5069], ["Ga", 0.0, 0.0, 0.5069], ["Ga", 0.1667, 0.3333, 0.5069], ["Ga", 0.3333, 0.6667, 0.5069], ["Ga", 0.3333, 0.1667, 0.5069], ["Ga", 0.5, 0.5, 0.5069], ["Ga", 0.6667, 0.8333, 0.5069], ["Ga", 0.5, 0.0, 0.5069], ["Ga", 0.6667, 0.3333, 0.5069], ["Ga", 0.8333, 0.6667, 0.5069], ["Ga", 0.8333, 0.1667, 0.5069], ["N", 0.1667, 0.6667, 0.4927], ["N", 0.3333, 1.0, 0.4927], ["N", 0.1667, 0.1667, 0.4927], ["N", 0.3333, 0.5, 0.4927], ["N", 0.5, 0.8333, 0.4927], ["N", 0.5, 0.3333, 0.4927], ["N", 0.6667, 0.6667, 0.4927], ["N", 0.8333, 1.0, 0.4927], ["N", 0.6667, 0.1667, 0.4927], ["N", 0.8333, 0.5, 0.4927], ["N", 0.0, 0.8333, 0.4927], ["N", 1.0, 0.3333, 0.4927], ["Ga", 0.1667, 0.6667, 0.4494], ["Ga", 0.3333, 1.0, 0.4494], ["Ga", 0.1667, 0.1667, 0.4494], ["Ga", 0.3333, 0.5, 0.4494], ["Ga", 0.5, 0.8333, 0.4494], ["Ga", 0.5, 0.3333, 0.4494], ["Ga", 0.6667, 0.6667, 0.4494], ["Ga", 0.8333, 1.0, 0.4494], ["Ga", 0.6667, 0.1667, 0.4494], ["Ga", 0.8333, 0.5, 0.4494], ["Ga", 0.0, 0.8333, 0.4494], ["Ga", 1.0, 0.3333, 0.4494], ["N", 0.0, 0.5, 0.4352], ["N", 0.1667, 0.8333, 0.4352], ["N", 0.0, 0.0, 0.4352], ["N", 0.1667, 0.3333, 0.4352], ["N", 0.3333, 0.6667, 0.4352], ["N", 0.3333, 0.1667, 0.4352], ["N", 0.5, 0.5, 0.4352], ["N", 0.6667, 0.8333, 0.4352], ["N", 0.5, 0.0, 0.4352], ["N", 0.6667, 0.3333, 0.4352], ["N", 0.8333, 0.6667, 0.4352], ["N", 0.8333, 0.1667, 0.4352], ["Ga", 0.0, 0.5, 0.3918], ["Ga", 0.1667, 0.8333, 0.3918], ["Ga", 0.0, 0.0, 0.3918], ["Ga", 0.1667, 0.3333, 0.3918], ["Ga", 0.3333, 0.6667, 0.3918], ["Ga", 0.3333, 0.1667, 0.3918], ["Ga", 0.5, 0.5, 0.3918], ["Ga", 0.6667, 0.8333, 0.3918], ["Ga", 0.5, 0.0, 0.3918], ["Ga", 0.6667, 0.3333, 0.3918], ["Ga", 0.8333, 0.6667, 0.3918], ["Ga", 0.8333, 0.1667, 0.3918], ["N", 0.1667, 0.6667, 0.3776], ["N", 0.3333, 1.0, 0.3776], ["N", 0.1667, 0.1667, 0.3776], ["N", 0.3333, 0.5, 0.3776], ["N", 0.5, 0.8333, 0.3776], ["N", 0.5, 0.3333, 0.3776], ["N", 0.6667, 0.6667, 0.3776], ["N", 0.8333, 1.0, 0.3776], ["N", 0.6667, 0.1667, 0.3776], ["N", 0.8333, 0.5, 0.3776], ["N", 0.0, 0.8333, 0.3776], ["N", 1.0, 0.3333, 0.3776], ["H", 0.3333, 1.0, 0.355], ["H", 0.1667, 0.1667, 0.355], ["H", 0.3333, 0.5, 0.355], ["H", 0.5, 0.8333, 0.355], ["H", 0.6667, 0.6667, 0.355], ["H", 0.6667, 0.1667, 0.355], ["H", 0.8333, 0.5, 0.355], ["H", 0.0, 0.8333, 0.355], ["H", 1.0, 0.3333, 0.355], ["Ga", 0.9912, 0.4989, 0.9993], ["Ga", 0.1717, 0.8339, 0.9982], ["Ga", 0.0032, 0.0064, 0.0019], ["Ga", 0.1735, 0.3375, 0.0008], ["Ga", 0.336, 0.6742, 0.9997], ["Ga", 0.3349, 0.1667, 0.0009], ["Ga", 0.4991, 0.503, 0.0002], ["Ga", 0.6648, 0.8332, 0.0021], ["Ga", 0.5015, 0.0018, 0.0005], ["Ga", 0.6621, 0.3377, 0.0013], ["Ga", 0.8358, 0.677, 0.9999], ["Ga", 0.8352, 0.1706, 0.9972], ["N", 0.1634, 0.6631, 0.0134], ["N", 0.334, 0.9996, 0.0146], ["N", 0.1712, 0.1708, 0.0157], ["N", 0.3364, 0.5086, 0.0144], ["N", 0.5015, 0.8375, 0.0153], ["N", 0.497, 0.336, 0.0149], ["N", 0.6674, 0.6684, 0.0153], ["N", 0.8323, 0.0036, 0.0137], ["N", 0.6699, 0.1719, 0.0131], ["N", 0.8296, 0.5058, 0.0142], ["N", 0.0071, 0.8391, 0.0136], ["N", 0.0014, 0.3358, 0.0127], ["Ga", 0.1663, 0.666, 0.0569], ["Ga", 0.3329, 0.9995, 0.0575], ["Ga", 0.1679, 0.1675, 0.0581], ["Ga", 0.3341, 0.5017, 0.0574], ["Ga", 0.4998, 0.8337, 0.058], ["Ga", 0.4993, 0.3338, 0.0578], ["Ga", 0.6668, 0.6663, 0.0579], ["Ga", 0.833, 0.0011, 0.0574], ["Ga", 0.6675, 0.1671, 0.057], ["Ga", 0.833, 0.5012, 0.0575], ["Ga", 0.0017, 0.8339, 0.0572], ["Ga", 0.0001, 0.3336, 0.0567], ["N", 0.0, 0.5, 0.0718], ["N", 0.1667, 0.8333, 0.0718], ["N", 0.0, 0.0, 0.0718], ["N", 0.1667, 0.3333, 0.0718], ["N", 0.3333, 0.6667, 0.0718], ["N", 0.3333, 0.1667, 0.0718], ["N", 0.5, 0.5, 0.0718], ["N", 0.6667, 0.8333, 0.0718], ["N", 0.5, 0.0, 0.0718], ["N", 0.6667, 0.3333, 0.0718], ["N", 0.8333, 0.6667, 0.0718], ["N", 0.8333, 0.1667, 0.0718], ["Ga", 0.0, 0.5, 0.1152], ["Ga", 0.1667, 0.8333, 0.1152], ["Ga", 0.0, 0.0, 0.1152], ["Ga", 0.1667, 0.3333, 0.1152], ["Ga", 0.3333, 0.6667, 0.1152], ["Ga", 0.3333, 0.1667, 0.1152], ["Ga", 0.5, 0.5, 0.1152], ["Ga", 0.6667, 0.8333, 0.1152], ["Ga", 0.5, 0.0, 0.1152], ["Ga", 0.6667, 0.3333, 0.1152], ["Ga", 0.8333, 0.6667, 0.1152], ["Ga", 0.8333, 0.1667, 0.1152], ["N", 0.1667, 0.6667, 0.1294], ["N", 0.3333, 1.0, 0.1294], ["N", 0.1667, 0.1667, 0.1294], ["N", 0.3333, 0.5, 0.1294], ["N", 0.5, 0.8333, 0.1294], ["N", 0.5, 0.3333, 0.1294], ["N", 0.6667, 0.6667, 0.1294], ["N", 0.8333, 1.0, 0.1294], ["N", 0.6667, 0.1667, 0.1294], ["N", 0.8333, 0.5, 0.1294], ["N", 0.0, 0.8333, 0.1294], ["N", 1.0, 0.3333, 0.1294], ["Ga", 0.1667, 0.6667, 0.1728], ["Ga", 0.3333, 1.0, 0.1728], ["Ga", 0.1667, 0.1667, 0.1728], ["Ga", 0.3333, 0.5, 0.1728], ["Ga", 0.5, 0.8333, 0.1728], ["Ga", 0.5, 0.3333, 0.1728], ["Ga", 0.6667, 0.6667, 0.1728], ["Ga", 0.8333, 1.0, 0.1728], ["Ga", 0.6667, 0.1667, 0.1728], ["Ga", 0.8333, 0.5, 0.1728], ["Ga", 0.0, 0.8333, 0.1728], ["Ga", 1.0, 0.3333, 0.1728], ["N", 0.0, 0.5, 0.187], ["N", 0.1667, 0.8333, 0.187], ["N", 0.0, 0.0, 0.187], ["N", 0.1667, 0.3333, 0.187], ["N", 0.3333, 0.6667, 0.187], ["N", 0.3333, 0.1667, 0.187], ["N", 0.5, 0.5, 0.187], ["N", 0.6667, 0.8333, 0.187], ["N", 0.5, 0.0, 0.187], ["N", 0.6667, 0.3333, 0.187], ["N", 0.8333, 0.6667, 0.187], ["N", 0.8333, 0.1667, 0.187], ["Ga", 0.0, 0.5, 0.2303], ["Ga", 0.1667, 0.8333, 0.2303], ["Ga", 0.0, 0.0, 0.2303], ["Ga", 0.1667, 0.3333, 0.2303], ["Ga", 0.3333, 0.6667, 0.2303], ["Ga", 0.3333, 0.1667, 0.2303], ["Ga", 0.5, 0.5, 0.2303], ["Ga", 0.6667, 0.8333, 0.2303], ["Ga", 0.5, 0.0, 0.2303], ["Ga", 0.6667, 0.3333, 0.2303], ["Ga", 0.8333, 0.6667, 0.2303], ["Ga", 0.8333, 0.1667, 0.2303], ["N", 0.1667, 0.6667, 0.2445], ["N", 0.3333, 1.0, 0.2445], ["N", 0.1667, 0.1667, 0.2445], ["N", 0.3333, 0.5, 0.2445], ["N", 0.5, 0.8333, 0.2445], ["N", 0.5, 0.3333, 0.2445], ["N", 0.6667, 0.6667, 0.2445], ["N", 0.8333, 1.0, 0.2445], ["N", 0.6667, 0.1667, 0.2445], ["N", 0.8333, 0.5, 0.2445], ["N", 0.0, 0.8333, 0.2445], ["N", 1.0, 0.3333, 0.2445], ["H", 0.3333, 1.0, 0.2672], ["H", 0.1667, 0.1667, 0.2672], ["H", 0.3333, 0.5, 0.2672], ["H", 0.5, 0.8333, 0.2672], ["H", 0.6667, 0.6667, 0.2672], ["H", 0.6667, 0.1667, 0.2672], ["H", 0.8333, 0.5, 0.2672], ["H", 0.0, 0.8333, 0.2672], ["H", 1.0, 0.3333, 0.2672], ["O", 0.516, 0.8379, 0.9164], ["O", 0.1637, 0.833, 0.6616], ["O", 0.6371, 0.3327, 0.9599], ["O", 0.6558, 0.8117, 0.961], ["Al", 0.712, 0.8567, 0.7939], ["Al", 0.4885, 0.6618, 0.9372], ["Al", 0.5479, 0.8572, 0.878], ["Al", 0.9932, 0.6709, 0.6863], ["O", 0.3614, 0.9207, 0.7674], ["N", 0.8443, 0.5364, 0.7092], ["O", 0.1288, 0.8908, 0.7632], ["Al", 0.5036, 0.8935, 0.7598], ["Al", 0.4989, 0.8538, 0.6863], ["N", 0.3847, 0.3371, 0.7071], ["O", 0.2805, 0.2077, 0.8657], ["Si", 0.9788, 0.44, 0.8528], ["Al", 0.9627, 0.8139, 0.7792], ["Al", 0.7271, 0.8961, 0.7221], ["O", 0.0188, 0.0567, 0.9628], ["O", 0.9411, 0.497, 0.959], ["O", 0.3766, 0.9933, 0.9161], ["O", 0.8752, 0.4223, 0.7597], ["O", 0.3459, 0.5557, 0.8083], ["O", 0.0482, 0.8271, 0.8129], ["O", 0.3764, 0.7127, 0.9589], ["Al", 0.8924, 0.8486, 0.6877], ["O", 0.5914, 0.0723, 0.7486], ["O", 0.1084, 0.5011, 0.9215], ["O", 0.6356, 0.4274, 0.7512], ["O", 0.5319, 0.8632, 0.8054], ["Al", 0.235, 0.4227, 0.7795], ["O", 0.2428, 0.762, 0.8164], ["O", 0.5357, 0.7522, 0.6594], ["O", 0.4626, 0.3433, 0.8098], ["N", 0.1536, 0.2353, 0.7911], ["O", 0.3347, 0.1549, 0.9598], ["Si", 0.8032, 0.5143, 0.745], ["N", 0.8578, 0.7351, 0.8665], ["O", 0.8725, 0.7108, 0.662], ["Al", 0.9865, 0.1428, 0.6838], ["O", 0.3815, 0.1906, 0.7602], ["O", 0.1651, 0.4874, 0.7509], ["Al", 0.2291, 0.885, 0.7951], ["O", 0.7978, 0.0275, 0.8122], ["N", 0.3314, 0.5469, 0.6944], ["O", 0.176, 0.2861, 0.6638], ["O", 0.8425, 0.2817, 0.7108], ["Al", 0.7872, 0.3523, 0.9375], ["O", 0.3043, 0.9798, 0.7136], ["N", 0.0903, 0.2226, 0.9149], ["O", 0.1566, 0.0308, 0.9133], ["O", 0.9133, 0.2206, 0.7689], ["Al", 0.1213, 0.1321, 0.8852], ["O", 0.5479, 0.4982, 0.8601], ["O", 0.316, 0.0678, 0.8141], ["O", 0.2183, 0.3366, 0.9618], ["Al", 0.4876, 0.5163, 0.8027], ["O", 0.6566, 0.9858, 0.7009], ["O", 0.2583, 0.7498, 0.9114], ["O", 0.8576, 0.6529, 0.7654], ["O", 0.1439, 0.6857, 0.7141], ["O", 0.6698, 0.3314, 0.663], ["Al", 0.317, 0.0722, 0.8543], ["O", 0.8992, 0.9967, 0.711], ["Si", 0.2546, 0.3685, 0.6958], ["O", 0.8419, 0.9272, 0.9188], ["Al", 0.4617, 0.363, 0.7435], ["Al", 0.9309, 0.1096, 0.9365], ["Al", 0.2965, 0.2008, 0.7929], ["O", 0.4769, 0.3192, 0.9144], ["Al", 0.9634, 0.1129, 0.7898], ["O", 0.9627, 0.4027, 0.8182], ["O", 0.6471, 0.8571, 0.7574], ["O", 0.1877, 0.9026, 0.8668], ["Al", 0.8272, 0.4014, 0.6854], ["Al", 0.8388, 0.3102, 0.7908], ["O", 0.5123, 0.5217, 0.9597], ["Al", 0.1859, 0.1567, 0.9431], ["Al", 0.2546, 0.6051, 0.8895], ["O", 0.651, 0.6583, 0.9189], ["O", 0.0904, 0.2864, 0.7124], ["O", 0.5329, 0.4823, 0.6618], ["Al", 0.1896, 0.8888, 0.9073], ["O", 0.6745, 0.8159, 0.8666], ["O", 0.4237, 0.7886, 0.7235], ["O", 0.6536, 0.2044, 0.916], ["Al", 0.2598, 0.6216, 0.7211], ["Al", 0.4316, 0.0815, 0.7417], ["O", 0.4465, 0.9465, 0.6626], ["N", 0.667, 0.2007, 0.8074], ["Al", 0.5376, 0.2378, 0.8194], ["Al", 0.671, 0.1444, 0.7148], ["Al", 0.4837, 0.1611, 0.9356], ["O", 0.37, 0.1524, 0.6602], ["O", 0.0231, 0.7236, 0.9133], ["Al", 0.6758, 0.6649, 0.8518], ["O", 0.4884, 0.9983, 0.9599], ["Al", 0.6629, 0.1975, 0.8766], ["Al", 0.0904, 0.6388, 0.937], ["O", 0.012, 0.8221, 0.7079], ["O", 0.3499, 0.5395, 0.9121], ["Al", 0.4613, 0.3313, 0.8753], ["O", 0.6901, 0.7439, 0.7016], ["O", 0.1946, 0.8009, 0.9587], ["N", 0.5102, 0.204, 0.8597], ["O", 0.982, 0.0368, 0.8629], ["Al", 0.5235, 0.6098, 0.6846], ["O", 0.1347, 0.4858, 0.8639], ["O", 0.8464, 0.7309, 0.9603], ["O", 0.8937, 0.9252, 0.7804], ["Al", 0.03, 0.7673, 0.8481], ["Al", 0.9838, 0.344, 0.7387], ["Al", 0.6518, 0.0414, 0.822], ["O", 0.3925, 0.7234, 0.8623], ["Al", 0.3647, 0.715, 0.8231], ["Al", 0.5016, 0.302, 0.6822], ["O", 0.6185, 0.0257, 0.8618], ["Al", 0.8788, 0.6144, 0.8912], ["O", 0.6451, 0.6806, 0.8118], ["O", 0.9843, 0.9974, 0.6622], ["Si", 0.763, 0.7855, 0.9407], ["Al", 0.3132, 0.9834, 0.6752], ["Al", 0.8517, 0.8922, 0.8786], ["O", 0.9781, 0.5168, 0.6632], ["Si", 0.3931, 0.8608, 0.936], ["Al", 0.1875, 0.4017, 0.9281], ["O", 0.4088, 0.4602, 0.7665], ["O", 0.878, 0.1816, 0.6622], ["O", 0.8423, 0.3223, 0.8714], ["O", 0.9695, 0.5865, 0.8599], ["O", 0.5438, 0.1977, 0.709], ["O", 0.8478, 0.1913, 0.9553], ["Al", 0.1518, 0.8401, 0.7284], ["O", 0.7641, 0.4847, 0.9155], ["Al", 0.6058, 0.4718, 0.9333]]}, "definitions": "The barrier for holes is the channel's valence edge less the insulator's, and that for electrons is the insulator's conduction edge less the channel's. By our own rule, the glass's valence edge passes over one filled level for every 20 anions, which in oxides usually puts it 0.2 to 0.7 eV under the highest, and with nitrogen can put it further. Its conduction edge passes over up to as many empty levels that are spread over fewer than ten atoms.", "run_times": ["r²SCAN and HSE06 on the channel's crystal (4 atoms): 11 s on 16 vCPUs (Intel Xeon).", "melt, quench and vibrations of the glass with PET-MAD, 6 runs (124 atoms): 2,139 to 3,249 s each on 4 vCPUs (AMD EPYC).", "r²SCAN relaxation of the glass in the DFT code, 6 runs (124 atoms): 115 to 525 s each on 16 vCPUs (AMD EPYC, Intel Xeon).", "levels of the glass in the DFT code, once with HSE06 and twice with dielectric-dependent PBE0, 6 runs (124 atoms): 134 to 297 s each on 16 vCPUs (AMD EPYC).", "melt and quench of the insulator on the channel with PET-MAD, 10 runs (303 atoms): 1,442 to 3,400 s each on 16 vCPUs (AMD EPYC).", "r²SCAN relaxation of the stack in the DFT code, 10 runs (393 atoms): 274 to 1,397 s each on 16 vCPUs (AMD EPYC, Intel Xeon)."]}